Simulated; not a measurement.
{"material": "perovskite CaTiO₃ with 1 Ga for Ti and 1 Nb for Ti in 8 formula units, in the lowest arrangement found, stress-free", "wanted": "its permittivity, soft modes and gap, as a capacitor's dielectric", "series": ["perovskite ATiO₃ with 1 Ga for Ti and 1 Nb for Ti in 8 formula units, in the lowest arrangement found, stress-free: A changes", "perovskite CaTiO₃ with 1 M for Ti and 1 Nb for Ti in 8 formula units, in the lowest arrangement found, stress-free: M changes", "perovskite CaTiO₃ with 1 Ga for Ti and 1 M for Ti in 8 formula units, in the lowest arrangement found, stress-free: M changes", "perovskite CaTiO₃ with 1 Ga for Ti in 8 formula units, made neutral, in the lowest arrangement found, stress-free: what makes it neutral changes"], "method": "Plane-wave PAW DFT in VASP 6.6.1 (a patched build, r10), at 0 K and without spin, in a neutral periodic cell, Ca₈Ti₆GaNbO₂₄. It has a cutoff of 600 eV, mostly the GW potentials, a correction for Pulay stress, and 8 k-points, moved a quarter of a step off Γ. The learned potential PET-MAD relaxed all 3 distinct arrangements of the added and missing atoms. It then searched for distortions from 40 shaken starts, and PBEsol relaxed its lowest 3 minima and went on from the lowest. As the cell repeats, its added Nb and Ga atoms form endless rows of sites under 4 Å apart. Each functional relaxed the atoms and the lattice itself, and went on downhill wherever a vibration at Γ was unstable, alone or with a strain, whose stiffness was taken from the learned potential. So only distortions with this cell's period were tried. Force constants are by central differences: along all 117 directions in PBEsol, and along the soft and polar ones (21 in r²SCAN+rVV10 and 25 in the LDA) in the others, with PBEsol's between the rest. Optical permittivities and Born charges are by perturbation theory, which VASP doesn't have for meta-GGAs. So each permittivity that is labelled r²SCAN+rVV10 has that functional's structure and forces, but PBEsol's optical part and Born charges on that structure. For fields of 1 MV/cm, the atoms are relaxed at fixed strain under the field's forces on their zero-field Born charges, with the symmetry that the field leaves. Gaps are on a finer mesh through Γ. A hybrid's is for the r²SCAN+rVV10 structure, as PBEsol's gap there plus the hybrid's change from it on a coarse mesh. The dielectric-dependent hybrid is PBE0 with its share of exact exchange set to 1 over PBEsol's mean optical permittivity there. In r²SCAN+rVV10 the force on an atom of Ga has a numerical ripple as it crosses the real-space grid. That was measured by sliding the whole crystal rigidly, at one k-point, and taken off the force constants, though some of it remains in the structure and in the values in a field. ", "definitions": "Permittivities are relative and at fixed strain, for one domain with classical ions at 0 K, and have no part from moving walls, hopping defects or carriers. a, b and c are the conventional axes of the ideal perovskite structure, as this cell deforms them. Where it shears them, values along a, b and c are along the three perpendicular directions that lie nearest to them. A mean is a third of the trace. A numerical range is for every force constant being 0.1 eV/Å² stiffer or softer, and a permittivity is given as over a value where a direction that carries a dipole is too flat to resolve. The permittivity between two fields is the change in electric displacement over the change in field, each applied to the relaxed cell. An axis's soft mode is the lowest transverse vibration that gives at least a tenth of the ions' permittivity along it, or else the one that gives most. Where several give about a tenth, a slight change in the forces can change which that is. A negative frequency is an imaginary one. A polar distortion is one that allows a polarisation which the ions on their ideal sites wouldn't, and may be only a dopant's off-centring. Shifts are from the nearest ideal sites, less the anions' mean shift. Their polarisation has no part from the electrons, and includes that of the atoms that move around a dopant or vacancy, which isn't ferroelectricity. Space groups hold within 0.012 Å, and coordinations are Hoppe's effective ones. A cell's framework is the bonds of the cations on Ti's sites, up to 1.3 times each one's mean length. The cell counts as its phase while it keeps most of the ideal framework's bonds, gains few others, and keeps roughly its shape, so it may be tilted, distorted, or rebuilt around a dopant.", "known_errors": ["Against measurements, where the first method is judged by marks that were set beforehand. In these checks alone, a cell with any polar distortion counts as having a 1/ε of 0, since none of the measured crystals is ferroelectric.", "1/ε of titanates and KTaO₃ at room temperature, in r²SCAN+rVV10, PBEsol and the LDA: 5 values are off by a mean 46%, 61% and 32%, or with signs −43%, −61% and −12% (mark 20%). That misses. Scored again afterwards, with each polar cell's own permittivity: 5 values are off by a mean 36%, 42% and 32%, or with signs −33%, −41% and −12%.", "1/ε of rutile, titanates and BaZrO₃ under 50 K, in r²SCAN+rVV10, PBEsol and the LDA: 6 values are off by a mean 32%, 49% and 31%, or with signs −27%, −49% and −2.7% (mark 20%). That misses.", "1/ε between undoped oxides or their axes, in r²SCAN+rVV10, PBEsol and the LDA: 20 changes are off by 23%, 24% and 26% of their mean size (mark 50%); the sign is right in 20, 20 and 20 of 20 (mark 80%). That passes. Scored again afterwards, with each polar cell's own permittivity: 20 changes are off by 24%, 26% and 26% of their mean size; the sign is right in 20, 19 and 20 of 20.", "1/ε with doping or alloying, in rutile, perovskites and MgO, where Al in rutile has only a sign, in r²SCAN+rVV10, PBEsol and the LDA: 7 changes are off by 132%, 122% and 136% of their mean size (mark 50%); the sign is right in 8, 5 and 7 of 10 (mark 80%). That misses. Scored again afterwards, with each polar cell's own permittivity: 7 changes are off by 62%, 72% and 63% of their mean size; the sign is right in 8, 6 and 7 of 10.", "Whether a crystal, alloy or strained film is ferroelectric when cold, in r²SCAN+rVV10, PBEsol and the LDA: it's right in 17, 15 and 17 of 19 (mark 80%). That passes.", "SrTiO₃'s permittivity between ±1 MV/cm at room temperature, from a fit that is probably extrapolated, and which of two directions in rutile a field lowers more, in r²SCAN+rVV10, PBEsol and the LDA: 1 value is off by 39%, 54% and 17%, or with signs 39%, 54% and 17% (mark 30%); the sign is right in 1, 1 and 1 of 1 (mark 100%). That misses.", "Undoped oxides' soft modes at room temperature, in r²SCAN+rVV10, PBEsol and the LDA: 11 values are off by a mean 17%, 27% and 15%, or with signs −14%, −27% and −9% (mark 15%). That misses.", "Undoped oxides' lattice constants at room temperature, in r²SCAN+rVV10, PBEsol and the LDA: 12 values are off by a mean 0.2%, 0.3% and 1.2%, or with signs −0.2%, −0.3% and −1.2% (mark 0.5%). That passes.", "Undoped oxides' optical permittivity, which for the first method is PBEsol's on its structure, in r²SCAN+rVV10, PBEsol and the LDA: 7 values are off by a mean 15%, 16% and 15%, or with signs 15%, 16% and 15% (mark 10%). That misses.", "Undoped oxides' gaps, mostly optical ones, in HSE06, the dielectric-dependent hybrid, r²SCAN+rVV10, PBEsol and the LDA: 18 values are off by a mean 8%, 6%, 29%, 42% and 40%, or with signs −2.6%, 3.0%, −29%, −42% and −40% (mark 10%); 11 changes are off by 38%, 20%, 38%, 48% and 43% of their mean size (mark 50%); the sign is right in 10, 11, 10, 9 and 10 of 11 (mark 80%). That passes.", "Undoped CaTiO₃'s permittivity in r²SCAN+rVV10 is about 290 to 590 along its axes, against a measured 170 at room temperature (quoted by Železný and others).", "A ferroelectric cell's permittivity is that of one frozen domain. So a dopant or strain that makes it more polar can lower it here, and yet raise it at room temperature, by bringing the Curie point nearer. No such permittivity has a check against measurements.", "A finer k-mesh moved a soft mode's force constant by up to 0.1 eV/Å² in rutile, anatase and SrTiO₃, which is about 3% of a permittivity of 100, and 30% of one of 1,000. Equivalent axes can differ by as much. Four cases were repeated whole on finer meshes, which moved their gaps by under 1%.", "In the first 63 repeats in Quantum ESPRESSO, with other potentials, PBEsol's 1/ε differed by a median 3%. Soft crystals differed more: KTaO₃'s permittivity was about 330 here and 2,500 there, and BaO's 109 and 75.", "A doped cell is one arrangement, and not an average over them. So the arrangement, and the cell's shape, can decide the sign of a change, and of a trend with the share.", "The learned potential slightly favours polar forms. Of the first 135 cells that were searched again from another seed, two ended lower, by 1 and 4 meV per formula unit. "], "doubts": ["Some of these results are doubtful; see the notes after them."], "static_permittivity_along_a_b_c": {"r²SCAN+rVV10": [126, 352, 104], "PBEsol": [114, 318, 107], "LDA": [182, 174, 192]}, "mean_static_permittivity": {"r²SCAN+rVV10": 194, "PBEsol": 180, "LDA": 183}, "principal_static_permittivities": {"r²SCAN+rVV10": [104, 126, 352], "PBEsol": [107, 114, 318], "LDA": [154, 166, 228]}, "optical_permittivity_along_a_b_c": {"PBEsol on the r²SCAN+rVV10 structure": [5.85, 5.9, 5.83], "PBEsol": [5.83, 5.87, 5.81], "LDA": [5.89, 5.93, 5.89]}, "along b (the most polarisable axis in PBEsol)": {"static_permittivity's_numerical_range": {"r²SCAN+rVV10": [298, 433], "PBEsol": [274, 381], "LDA": [161, 191]}, "permittivity_between_fields_of_±1_MV_per_cm": {"r²SCAN+rVV10": 149, "PBEsol": 160, "LDA": 120}, "polarisation_gained_in_each_field_uC_per_cm2": {"r²SCAN+rVV10": [11.8, 14.38], "PBEsol": [10.68, 17.56], "LDA": [10.34, 10.81]}, "energy_stored_in_each_field_J_per_cm3": {"r²SCAN+rVV10": [4.47, 4.85], "PBEsol": [4.1, 4.94], "LDA": [4.38, 4.43]}}, "soft_mode_along_a_b_c_per_cm": {"r²SCAN+rVV10": [81, 60, 121], "PBEsol": [88, 63, 94], "LDA": [55, 87, 55]}, "its_share_of_the_ions'_permittivity": {"r²SCAN+rVV10": [0.13, 0.75, 0.21], "PBEsol": [0.15, 0.71, 0.13], "LDA": [0.39, 0.43, 0.45]}, "the_cell's_lowest_and_highest_optical_vibration_per_cm": {"PBEsol": [63, 815]}, "gap_eV": {"r²SCAN+rVV10": 2.74, "PBEsol": 2.4, "LDA": 2.34, "HSE06": 3.88, "dielectric-dependent hybrid": 3.91}, "dielectric-dependent_hybrid's_share_of_exact_exchange": 0.171, "space_group": {"r²SCAN+rVV10": "P1, with a polar distortion", "PBEsol": "P1, with a polar distortion", "LDA": "P1, with a polar distortion"}, "a_b_c_A": {"r²SCAN+rVV10": [3.812, 3.823, 3.826], "PBEsol": [3.807, 3.821, 3.824], "LDA": [3.768, 3.784, 3.785]}, "angles_deg": {"r²SCAN+rVV10": [91.1, 90.0, 89.9], "PBEsol": [91.2, 89.9, 89.9], "LDA": [91.3, 90.0, 89.9]}, "volume_per_formula_unit_A3": {"r²SCAN+rVV10": 55.76, "PBEsol": 55.61, "LDA": 53.96}, "mean_polar_shift_of_Ti_along_a_b_c_A": {"r²SCAN+rVV10": [0.018, 0.007, 0.025], "PBEsol": [0.022, 0.018, 0.028], "LDA": [0.004, 0.001, 0.011]}, "polarisation_of_the_ions'_shifts_by_formal_charges_uC_per_cm2": {"r²SCAN+rVV10": 3.5, "PBEsol": 4.5, "LDA": 1.3}, "mean_angle_at_the_anions_that_join_octahedra_deg": {"r²SCAN+rVV10": 153.6, "PBEsol": 153.1, "LDA": 152.4}, "what_explains_them_in_r²SCAN+rVV10": {"by_element": {"Ca": {"mean_bond_A": 2.461, "shortest_bond_A": 2.298, "coordination": 7.6, "largest_shift_A": 0.3, "mean_PBEsol_born_charge_along_a_b_c_e": [2.42, 2.47, 2.46]}, "Ti": {"mean_bond_A": 1.954, "shortest_bond_A": 1.889, "coordination": 5.9, "largest_shift_A": 0.08, "mean_PBEsol_born_charge_along_a_b_c_e": [6.63, 6.86, 6.55]}, "Nb": {"mean_bond_A": 1.972, "shortest_bond_A": 1.954, "coordination": 6.0, "largest_shift_A": 0.01, "mean_PBEsol_born_charge_along_a_b_c_e": [7.95, 6.48, 7.88]}, "Ga": {"mean_bond_A": 1.984, "shortest_bond_A": 1.973, "coordination": 6.0, "largest_shift_A": 0.01, "mean_PBEsol_born_charge_along_a_b_c_e": [4.21, 4.2, 4.24]}, "O": {"largest_shift_A": 0.5, "mean_PBEsol_born_charge_along_a_b_c_e": [-2.97, -2.98, -2.96]}}, "framework's_bonds": {"ideal": 48, "lost": 0, "new": 0}, "valence_edge": {"over_the_mean_potential_at_the_oxygen_cores_eV": 121.97, "elements'_shares": {"O": 0.94}}, "conduction_edge": {"over_the_mean_potential_at_the_oxygen_cores_eV": 124.72, "elements'_shares": {"Ti": 0.75, "Nb": 0.18, "O": 0.05}}}, "changes": {"from": "perovskite CaTiO₃, stress-free", "1000 over the mean static permittivity": {"r²SCAN+rVV10": 3.2, "PBEsol": 5.4, "LDA": 0.3, "methods_agree_on_the_sign": "too close to tell", "note": "In PBEsol this change is only an estimate, since a direction in the cell that it's compared with is too flat to resolve. With a force constant of 0.02 eV/Å² there, 1000 over that cell's permittivity is 0.2, but it could be from 0 to 0.9."}, "the permittivity between fields of ±1 MV/cm along the most polarisable axis": {"r²SCAN+rVV10": -42.0, "PBEsol": -48.0, "LDA": -29.0, "methods_agree_on_the_sign": "yes"}, "the gap, in eV": {"r²SCAN+rVV10": -0.1, "PBEsol": -0.03, "LDA": -0.08, "HSE06": -0.09, "dielectric-dependent hybrid": 0.05, "methods_agree_on_the_sign": "no"}}, "r²SCAN+rVV10_structure": {"cell_A": [[7.625, 0.004, 0.002], [0.004, 7.646, -0.07], [0.002, -0.07, 7.652]], "fractional_positions": {"Ca": "0.0001 0.9679 0.0174; 0.9992 0.9727 0.5268; 0.9994 0.4910 0.0307; 0.9951 0.4831 0.5157; 0.5040 0.0178 0.9856; 0.5020 0.0083 0.4705; 0.5005 0.5279 0.9751; 0.5004 0.5320 0.4822", "Ti": "0.2542 0.2524 0.2513; 0.2505 0.7520 0.2498; 0.7565 0.2470 0.2559; 0.7492 0.2525 0.7568; 0.7505 0.7494 0.2503; 0.7500 0.7508 0.7507", "Nb": "0.2505 0.2499 0.7495", "Ga": "0.2499 0.7498 0.7501", "O": "0.2967 0.2938 0.0011; 0.9990 0.2224 0.1939; 0.2889 0.0013 0.2076; 0.2013 0.2061 0.4978; 0.9981 0.3058 0.7829; 0.2050 0.0031 0.7941; 0.2139 0.7068 0.0031; 0.9985 0.7944 0.2765; 0.2092 0.4978 0.2919; 0.2863 0.7926 0.4969; 0.9967 0.7187 0.7064; 0.2944 0.4969 0.7051; 0.7026 0.2898 0.9970; 0.4978 0.2771 0.3034; 0.7105 0.9997 0.2097; 0.7960 0.2094 0.4972; 0.5008 0.1942 0.7150; 0.7926 0.0024 0.7903; 0.7859 0.7095 0.0003; 0.5009 0.7055 0.2237; 0.7884 0.4996 0.2881; 0.7142 0.7898 0.4987; 0.5031 0.7813 0.7938; 0.7071 0.4972 0.7071"}}, "notes_on_the_results": {"doubts": ["The functionals differ more than twofold on the polarisation of its ions' shifts, so their static permittivities are for different states.", "In PBEsol a field of 1 MV/cm seems to switch the cell to another polarisation or form, which may even lie slightly lower, so the permittivity between the fields includes that jump, and may not be reversible.", "In r²SCAN+rVV10, PBEsol and the LDA the cell is polar, so its permittivity may be a frozen ferroelectric's, and far from that at room temperature."]}, "run_times": ["a search with the learned potential PET-MAD (40 atoms): 271 s on 16 vCPUs (AMD EPYC).", "PBEsol relaxation in VASP, 4 runs (40 atoms): 311 to 1,262 s each on 32 vCPUs (AMD EPYC).", "PBEsol forces on displaced atoms in VASP, 13 runs (40 atoms): 1,006 to 2,354 s each on 32 vCPUs (AMD EPYC, Intel Xeon).", "r²SCAN+rVV10 relaxation in VASP (40 atoms): 1,521 s on 32 vCPUs (AMD EPYC).", "PBEsol permittivity and Born charges by perturbation theory in VASP, 2 runs (40 atoms): 1,387 to 2,263 s each on 32 vCPUs (AMD EPYC, Intel Xeon).", "r²SCAN+rVV10 forces on displaced atoms in VASP, 8 runs (40 atoms): 1,056 to 1,587 s each on 32 vCPUs (AMD EPYC, Intel Xeon).", "r²SCAN+rVV10 forces on a crystal that slides across the grid in VASP, 2 runs (40 atoms): 742 to 1,762 s each on 16 vCPUs (AMD EPYC).", "r²SCAN+rVV10 relaxation under constant forces in VASP, 6 runs (40 atoms): 721 to 1,965 s each on 32 vCPUs (AMD EPYC, Intel Xeon).", "r²SCAN+rVV10 levels on a fine mesh in VASP (40 atoms): 1,059 s on 32 vCPUs (AMD EPYC).", "PBEsol relaxation under constant forces in VASP, 2 runs (40 atoms): 691 to 760 s each on 32 vCPUs (AMD EPYC, Intel Xeon).", "PBEsol levels on a fine mesh in VASP, 2 runs (40 atoms): 584 to 626 s each on 32 vCPUs (AMD EPYC).", "LDA relaxation in VASP (40 atoms): 926 s on 32 vCPUs (AMD EPYC).", "LDA forces on displaced atoms in VASP, 4 runs (40 atoms): 827 to 1,863 s each on 32 vCPUs (AMD EPYC, Intel Xeon).", "LDA permittivity and Born charges by perturbation theory in VASP (40 atoms): 1,168 s on 32 vCPUs (AMD EPYC).", "LDA relaxation under constant forces in VASP, 2 runs (40 atoms): 905 to 970 s each on 32 vCPUs (AMD EPYC, Intel Xeon).", "LDA levels on a fine mesh in VASP (40 atoms): 578 s on 32 vCPUs (AMD EPYC).", "HSE06 single point in VASP (40 atoms): 854 s on 32 vCPUs (Intel Xeon).", "dielectric-dependent hybrid single point in VASP (40 atoms): 871 s on 32 vCPUs (AMD EPYC)."]}